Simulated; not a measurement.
{"material": "amorphous Si₀.₆Ti₀.₄O₂ on AlGaAs₂", "family": "amorphous insulators on silicon, germanium and other cubic channels", "design": {"channel": "AlGaAs2", "host": "Si", "guest": "Ti", "share": 0.4, "nitrogen": 0}, "what": "one periodic stack of amorphous Si₀.₆Ti₀.₄O₂ and AlGaAs₂(001), with two interfaces", "formula": "Al24Ga24Ti19As40O106Si28", "method": "A stack is periodic, with two abrupt interfaces on AlGaAs₂(001), and has no native oxide, interlayer, hydrogen or fixed charge. Both of the channel's faces end in Al and Ga. The insulator has just enough extra anions to take the electrons of the faces' cut bonds. The channel is an unstrained, ordered cell of eight atoms, and not a random alloy. The insulator was melted and quenched between the faces by the learned potential PET-MAD, with every mass set to 25 u, under restraints that keep the channel whole, its back bonds free of anions, the anions apart and the film unpolarised. Then r²SCAN relaxed it for up to about eight steps at one k-point, with the channel's inner planes held, and lined up the two sides by the potentials at their atoms. The insulator's edges are medians over 6 cells of the glass alone, which PET-MAD quenched and r²SCAN relaxed. They are from PBE0 with 1/ε∞ of exact exchange, in one snapshot of PET-MAD's zero-point and 300 K vibrations. The channel's edges are HSE06's at r²SCAN's lattice, with the valence edge raised as spin–orbit coupling raises r²SCAN's. The code is our DFT code, but for the channel's lattice and spin–orbit shift and the glass's ε∞, which are VASP's.", "check_against_measurements": {"summary": "This method failed its check, against internal photoemission from one group on 12 channels and photoemission from seven groups on silicon. Between channels, a change in the insulator's conduction edge over the channel's valence edge was 0.68 eV off (root mean square), where 0.5 was allowed and predicting no change gives 0.70. A change of insulator was 0.69 eV off for electrons, against 0.64, and 0.87 for holes, against 0.92. Without silica, both were about twice as far off as predicting no change. Against internal photoemission, the conduction edges of insulators other than silica lay 0.5 eV too low on silicon, on average, and 0.5 eV too high on germanium. Barriers for holes were 0.7 eV too high on average, and Al₂O₃'s and HfO₂'s on silicon 0.9 to 2.3 eV too high. Nine of the alloy channels weren't compared, SiGe among them. The channel's gap, which the barrier for electrons subtracts, is unchecked, as are the density, the permittivity and the bonds.", "properties": {}}, "caveats": ["The potential feels no long-range field, and it sets where the ions near the interface end up, and so the interface's dipole. Melting eight pairs again in r²SCAN moved their mean barriers by up to 0.7 eV, and the standard errors leave that out.", "A stack has a gap if r²SCAN gives it over 0.3 eV at its one k-point. The others are averaged in, and the mean is unsound if they are the majority.", "By our own rule, a cell is partly crystallised if its cations' strongest Bragg peak is over half a perfect crystal's. Glassy ones have 0.15 to 0.4 of it, and some lie between.", "The hybrid's gaps of these glasses can miss those of real films by about 2 eV either way. Silica's is 9.9 eV against a measured 8.9 (Afanas'ev and Stesmans, 2000)."], "this_stack": {"electron_barrier_ev": null, "hole_barrier_ev": null, "r2scan_gap_at_one_k_point_ev": 0.116}, "mean_of_all_stacks": {"electron_barrier_ev": null, "hole_barrier_ev": null, "percent_with_a_gap": 40.0}, "partly_crystallised": false, "strongest_bragg_peak_of_the_cations": 0.21, "mean_atom_of_the_channel_faces": {"bonds_to_insulator_anions": 2.125, "bonds_to_insulator_cations": 0.25, "bonds_along_the_face": 0.0, "share_with_under_four_bonds": 0.125}, "largest_force_left_ev_angstrom": 0.05, "quench_ps": 13.8, "structure_from_learned_potential": {"lattice_angstrom": [[11.347, 0.0, 0.0], [0.0, 11.347, 0.0], [0.0, 0.0, 33.442]], "sites_fractional": [["Al", 0.9906, 0.9875, 0.4219], ["Ga", 0.252, 0.2446, 0.4179], ["Al", 0.0157, 0.5174, 0.4288], ["Ga", 0.2211, 0.7394, 0.4188], ["Al", 0.5034, 0.0003, 0.4363], ["Ga", 0.7217, 0.2136, 0.4293], ["Al", 0.5003, 0.5074, 0.4282], ["Ga", 0.7853, 0.7826, 0.4155], ["As", 0.1206, 0.3783, 0.3832], ["As", 0.3798, 0.1111, 0.3827], ["As", 0.119, 0.8769, 0.3757], ["As", 0.3746, 0.628, 0.3834], ["As", 0.6191, 0.3676, 0.3865], ["As", 0.8721, 0.1268, 0.3834], ["As", 0.6235, 0.8846, 0.383], ["As", 0.8799, 0.6183, 0.3812], ["Al", 0.9964, 0.2503, 0.3404], ["Ga", 0.2519, 0.9991, 0.338], ["Al", 0.9967, 0.7452, 0.3375], ["Ga", 0.2515, 0.502, 0.3401], ["Al", 0.499, 0.2476, 0.3408], ["Ga", 0.75, 0.0013, 0.3398], ["Al", 0.503, 0.7539, 0.3411], ["Ga", 0.746, 0.4931, 0.3419], ["As", 0.1246, 0.125, 0.2969], ["As", 0.3754, 0.375, 0.2969], ["As", 0.1246, 0.625, 0.2969], ["As", 0.3754, 0.875, 0.2969], ["As", 0.6246, 0.125, 0.2969], ["As", 0.8754, 0.375, 0.2969], ["As", 0.6246, 0.625, 0.2969], ["As", 0.8754, 0.875, 0.2969], ["Al", 0.0, 0.0, 0.2545], ["Ga", 0.25, 0.25, 0.2545], ["Al", 0.0, 0.5, 0.2545], ["Ga", 0.25, 0.75, 0.2545], ["Al", 0.5, 0.0, 0.2545], ["Ga", 0.75, 0.25, 0.2545], ["Al", 0.5, 0.5, 0.2545], ["Ga", 0.75, 0.75, 0.2545], ["As", 0.1246, 0.375, 0.2121], ["As", 0.3754, 0.125, 0.2121], ["As", 0.1246, 0.875, 0.2121], ["As", 0.3754, 0.625, 0.2121], ["As", 0.6246, 0.375, 0.2121], ["As", 0.8754, 0.125, 0.2121], ["As", 0.6246, 0.875, 0.2121], ["As", 0.8754, 0.625, 0.2121], ["Al", 0.0, 0.25, 0.1697], ["Ga", 0.25, 0.0, 0.1697], ["Al", 0.0, 0.75, 0.1697], ["Ga", 0.25, 0.5, 0.1697], ["Al", 0.5, 0.25, 0.1697], ["Ga", 0.75, 0.0, 0.1697], ["Al", 0.5, 0.75, 0.1697], ["Ga", 0.75, 0.5, 0.1697], ["As", 0.1246, 0.125, 0.1272], ["As", 0.3754, 0.375, 0.1272], ["As", 0.1246, 0.625, 0.1272], ["As", 0.3754, 0.875, 0.1272], ["As", 0.6246, 0.125, 0.1272], ["As", 0.8754, 0.375, 0.1272], ["As", 0.6246, 0.625, 0.1272], ["As", 0.8754, 0.875, 0.1272], ["Al", 0.9977, 0.001, 0.0831], ["Ga", 0.2531, 0.2468, 0.0854], ["Al", 0.9992, 0.5009, 0.0858], ["Ga", 0.2506, 0.7543, 0.0829], ["Al", 0.4909, 0.0018, 0.0845], ["Ga", 0.7475, 0.2529, 0.0836], ["Al", 0.4935, 0.5035, 0.0834], ["Ga", 0.7428, 0.7598, 0.0847], ["As", 0.1094, 0.3593, 0.0457], ["As", 0.3849, 0.1369, 0.0429], ["As", 0.1224, 0.8818, 0.039], ["As", 0.3843, 0.6414, 0.0398], ["As", 0.6107, 0.366, 0.0409], ["As", 0.8776, 0.1308, 0.0387], ["As", 0.6067, 0.8703, 0.0403], ["As", 0.8783, 0.6383, 0.0448], ["Al", 0.0029, 0.2176, 0.9833], ["Ga", 0.2467, 0.0297, 0.0015], ["Al", 0.0067, 0.7452, 0.9968], ["Ga", 0.2323, 0.5107, 0.019], ["Al", 0.5369, 0.2619, 0.9749], ["Ga", 0.6985, 0.0423, 0.0091], ["Al", 0.5828, 0.7382, 0.977], ["Ga", 0.7484, 0.5029, 0.013], ["O", 0.6196, 0.1347, 0.9755], ["O", 0.0214, 0.5406, 0.8269], ["O", 0.8722, 0.2385, 0.761], ["Si", 0.2333, 0.4877, 0.6433], ["Si", 0.5683, 0.8189, 0.7799], ["O", 0.5995, 0.6048, 0.4474], ["Si", 0.8206, 0.8273, 0.9332], ["Si", 0.0135, 0.3604, 0.659], ["O", 0.5784, 0.954, 0.794], ["Si", 0.2155, 0.9497, 0.6735], ["O", 0.0975, 0.0236, 0.4576], ["Ti", 0.5238, 0.1374, 0.5095], ["O", 0.53, 0.363, 0.6762], ["O", 0.7475, 0.5469, 0.5046], ["Si", 0.4078, 0.3481, 0.7004], ["Ti", 0.5961, 0.7637, 0.6424], ["O", 0.606, 0.1127, 0.4515], ["O", 0.4052, 0.5743, 0.7921], ["Ti", 0.411, 0.9445, 0.5995], ["O", 0.4177, 0.8141, 0.5577], ["O", 0.405, 0.4429, 0.4609], ["O", 0.331, 0.8583, 0.8859], ["O", 0.0832, 0.9023, 0.8469], ["Si", 0.3505, 0.8432, 0.935], ["O", 0.2761, 0.9653, 0.6299], ["O", 0.2661, 0.7295, 0.9456], ["O", 0.4804, 0.7999, 0.9459], ["O", 0.1513, 0.1603, 0.9773], ["Si", 0.1457, 0.9316, 0.4895], ["Ti", 0.2364, 0.2961, 0.9546], ["Ti", 0.3845, 0.409, 0.8016], ["O", 0.721, 0.7841, 0.9628], ["O", 0.91, 0.485, 0.7603], ["O", 0.7889, 0.453, 0.959], ["Si", 0.3452, 0.6908, 0.7701], ["Ti", 0.9206, 0.4265, 0.8091], ["O", 0.1407, 0.1253, 0.837], ["O", 0.4672, 0.8673, 0.4639], ["O", 0.7772, 0.3456, 0.8277], ["O", 0.6557, 0.5625, 0.9006], ["O", 0.7015, 0.3426, 0.6037], ["O", 0.8745, 0.5151, 0.8901], ["Ti", 0.1065, 0.6924, 0.501], ["O", 0.4311, 0.5837, 0.5466], ["Si", 0.1695, 0.6845, 0.7005], ["Si", 0.6859, 0.6637, 0.7255], ["O", 0.2218, 0.8138, 0.471], ["O", 0.3821, 0.2609, 0.9648], ["O", 0.2976, 0.5123, 0.6018], ["O", 0.7569, 0.7559, 0.4704], ["O", 0.456, 0.8304, 0.6364], ["O", 0.0412, 0.3048, 0.8014], ["O", 0.5717, 0.7287, 0.8178], ["O", 0.9016, 0.4456, 0.5499], ["Ti", 0.9537, 0.3961, 0.9172], ["O", 0.8756, 0.1993, 0.5494], ["O", 0.9092, 0.868, 0.4357], ["O", 0.0476, 0.6502, 0.7232], ["O", 0.6832, 0.142, 0.6653], ["Si", 0.6552, 0.4861, 0.9421], ["Ti", 0.6644, 0.273, 0.8532], ["O", 0.5795, 0.1716, 0.8226], ["Si", 0.0376, 0.1256, 0.7032], ["Ti", 0.6639, 0.3054, 0.6541], ["Si", 0.5659, 0.091, 0.7831], ["O", 0.0936, 0.6194, 0.9843], ["O", 0.4624, 0.2817, 0.5135], ["O", 0.2779, 0.6512, 0.73], ["Si", 0.8022, 0.1469, 0.5109], ["O", 0.8563, 0.0239, 0.4953], ["Si", 0.8453, 0.1, 0.9117], ["O", 0.9612, 0.4735, 0.6825], ["O", 0.4078, 0.3735, 0.7489], ["O", 0.5909, 0.6865, 0.5953], ["O", 0.6371, 0.5648, 0.7578], ["O", 0.238, 0.975, 0.5221], ["Si", 0.8862, 0.5172, 0.5085], ["Ti", 0.8496, 0.3245, 0.5799], ["O", 0.444, 0.7884, 0.758], ["O", 0.0045, 0.3163, 0.874], ["O", 0.2809, 0.4162, 0.529], ["O", 0.948, 0.8039, 0.9533], ["O", 0.0952, 0.5034, 0.9023], ["O", 0.901, 0.0876, 0.7045], ["Ti", 0.2595, 0.1043, 0.7929], ["O", 0.9457, 0.0713, 0.8087], ["Si", 0.6031, 0.0238, 0.6576], ["Si", 0.5079, 0.6994, 0.556], ["O", 0.4588, 0.0238, 0.5468], ["O", 0.6706, 0.1316, 0.5298], ["Ti", 0.6001, 0.572, 0.8096], ["O", 0.8201, 0.6393, 0.7126], ["Si", 0.9861, 0.1838, 0.7819], ["O", 0.4284, 0.1063, 0.7632], ["O", 0.3051, 0.9598, 0.9566], ["O", 0.0469, 0.3541, 0.9591], ["Ti", 0.8644, 0.861, 0.5038], ["Ti", 0.2267, 0.8248, 0.8475], ["Si", 0.9366, 0.5609, 0.7195], ["O", 0.9602, 0.6427, 0.5126], ["O", 0.2028, 0.6298, 0.5379], ["O", 0.5893, 0.7162, 0.518], ["O", 0.8092, 0.7468, 0.8914], ["O", 0.8042, 0.8392, 0.5472], ["O", 0.3738, 0.2082, 0.6954], ["O", 0.229, 0.452, 0.8387], ["O", 0.0535, 0.2616, 0.6913], ["O", 0.942, 0.4593, 0.4689], ["O", 0.0432, 0.85, 0.5108], ["Si", 0.6691, 0.652, 0.4855], ["Ti", 0.3893, 0.9225, 0.5074], ["O", 0.1825, 0.6105, 0.6599], ["O", 0.7997, 0.2444, 0.4756], ["Ti", 0.7797, 0.1863, 0.7194], ["O", 0.0913, 0.1269, 0.7515], ["O", 0.6549, 0.1368, 0.7496], ["O", 0.7991, 0.971, 0.9264], ["O", 0.1168, 0.6266, 0.4477], ["O", 0.6096, 0.5787, 0.9773], ["O", 0.293, 0.9747, 0.8131], ["O", 0.766, 0.329, 0.6945], ["Si", 0.352, 0.3515, 0.4929], ["O", 0.5828, 0.365, 0.9363], ["O", 0.3133, 0.4296, 0.6782], ["O", 0.2295, 0.2747, 0.9], ["O", 0.7453, 0.1744, 0.8857], ["O", 0.2947, 0.9981, 0.7118], ["Si", 0.7764, 0.6122, 0.879], ["O", 0.5152, 0.0512, 0.6209], ["O", 0.7503, 0.5856, 0.8314], ["O", 0.6073, 0.6642, 0.6854], ["O", 0.6769, 0.9038, 0.6519], ["O", 0.1825, 0.6746, 0.8709], ["O", 0.3023, 0.2571, 0.8136], ["O", 0.961, 0.0647, 0.8857], ["O", 0.5289, 0.4139, 0.8271], ["O", 0.4103, 0.065, 0.4763], ["Si", 0.3004, 0.5346, 0.5542], ["Si", 0.4082, 0.0823, 0.7142], ["Ti", 0.1631, 0.2906, 0.853], ["O", 0.5211, 0.0141, 0.6979], ["O", 0.9255, 0.3037, 0.627], ["Ti", 0.1832, 0.599, 0.9406], ["O", 0.1274, 0.3987, 0.6338], ["O", 0.1726, 0.8208, 0.6868], ["O", 0.8951, 0.1935, 0.9442], ["O", 0.2584, 0.2675, 0.4704], ["Si", 0.1324, 0.5483, 0.8569], ["O", 0.6748, 0.7895, 0.749], ["Si", 0.0295, 0.0323, 0.8462], ["O", 0.2523, 0.7474, 0.8005], ["O", 0.1035, 0.0371, 0.6742], ["O", 0.2621, 0.4703, 0.9617]]}, "structure_after_r2scan": {"lattice_angstrom": [[11.347, 0.0, 0.0], [0.0, 11.347, 0.0], [0.0, 0.0, 33.442]], "sites_fractional": [["Al", 0.9913, 0.9886, 0.42], ["Ga", 0.2482, 0.2459, 0.4193], ["Al", 0.0154, 0.5185, 0.4278], ["Ga", 0.2205, 0.7404, 0.4183], ["Al", 0.4997, 0.0073, 0.4375], ["Ga", 0.7216, 0.2182, 0.4311], ["Al", 0.4964, 0.5114, 0.4268], ["Ga", 0.7858, 0.7858, 0.4155], ["As", 0.121, 0.379, 0.3831], ["As", 0.377, 0.1138, 0.3838], ["As", 0.1195, 0.8764, 0.3751], ["As", 0.3733, 0.6315, 0.3823], ["As", 0.6197, 0.3698, 0.3874], ["As", 0.8695, 0.1303, 0.3841], ["As", 0.6219, 0.8874, 0.3845], ["As", 0.8782, 0.6205, 0.3815], ["Al", 0.9962, 0.2507, 0.3405], ["Ga", 0.2526, 0.0005, 0.3378], ["Al", 0.9957, 0.7446, 0.3373], ["Ga", 0.2515, 0.5019, 0.3397], ["Al", 0.4994, 0.2487, 0.3413], ["Ga", 0.7493, 0.002, 0.3402], ["Al", 0.504, 0.7566, 0.3409], ["Ga", 0.7458, 0.4936, 0.3417], ["As", 0.1246, 0.125, 0.2969], ["As", 0.3754, 0.375, 0.2969], ["As", 0.1246, 0.625, 0.2969], ["As", 0.3754, 0.875, 0.2969], ["As", 0.6246, 0.125, 0.2969], ["As", 0.8754, 0.375, 0.2969], ["As", 0.6246, 0.625, 0.2969], ["As", 0.8754, 0.875, 0.2969], ["Al", 0.0, 0.0, 0.2545], ["Ga", 0.25, 0.25, 0.2545], ["Al", 0.0, 0.5, 0.2545], ["Ga", 0.25, 0.75, 0.2545], ["Al", 0.5, 0.0, 0.2545], ["Ga", 0.75, 0.25, 0.2545], ["Al", 0.5, 0.5, 0.2545], ["Ga", 0.75, 0.75, 0.2545], ["As", 0.1246, 0.375, 0.2121], ["As", 0.3754, 0.125, 0.2121], ["As", 0.1246, 0.875, 0.2121], ["As", 0.3754, 0.625, 0.2121], ["As", 0.6246, 0.375, 0.2121], ["As", 0.8754, 0.125, 0.2121], ["As", 0.6246, 0.875, 0.2121], ["As", 0.8754, 0.625, 0.2121], ["Al", 0.0, 0.25, 0.1697], ["Ga", 0.25, 0.0, 0.1697], ["Al", 0.0, 0.75, 0.1697], ["Ga", 0.25, 0.5, 0.1697], ["Al", 0.5, 0.25, 0.1697], ["Ga", 0.75, 0.0, 0.1697], ["Al", 0.5, 0.75, 0.1697], ["Ga", 0.75, 0.5, 0.1697], ["As", 0.1246, 0.125, 0.1272], ["As", 0.3754, 0.375, 0.1272], ["As", 0.1246, 0.625, 0.1272], ["As", 0.3754, 0.875, 0.1272], ["As", 0.6246, 0.125, 0.1272], ["As", 0.8754, 0.375, 0.1272], ["As", 0.6246, 0.625, 0.1272], ["As", 0.8754, 0.875, 0.1272], ["Al", 0.0004, 0.9993, 0.0842], ["Ga", 0.2575, 0.2405, 0.0864], ["Al", 0.9994, 0.499, 0.0862], ["Ga", 0.2548, 0.7512, 0.0837], ["Al", 0.4953, 0.999, 0.0833], ["Ga", 0.7539, 0.2472, 0.0833], ["Al", 0.4991, 0.5005, 0.0827], ["Ga", 0.7451, 0.7578, 0.0845], ["As", 0.1115, 0.3542, 0.0474], ["As", 0.3945, 0.1417, 0.0417], ["As", 0.1295, 0.8832, 0.0399], ["As", 0.3929, 0.641, 0.0396], ["As", 0.6222, 0.3621, 0.0365], ["As", 0.8905, 0.1323, 0.0397], ["As", 0.6158, 0.8668, 0.0374], ["As", 0.8857, 0.6385, 0.0436], ["Al", 0.0313, 0.2334, 0.9853], ["Ga", 0.261, 0.0237, 0.0028], ["Al", 0.0243, 0.741, 0.998], ["Ga", 0.2442, 0.5014, 0.0258], ["Al", 0.5752, 0.2592, 0.9686], ["Ga", 0.7209, 0.0374, 0.0086], ["Al", 0.6013, 0.7341, 0.9734], ["Ga", 0.7603, 0.503, 0.0104], ["O", 0.6522, 0.1311, 0.9722], ["O", 0.0396, 0.5715, 0.8252], ["O", 0.8757, 0.272, 0.7626], ["Si", 0.2322, 0.506, 0.6418], ["Si", 0.5907, 0.8458, 0.7795], ["O", 0.5925, 0.6066, 0.449], ["Si", 0.8452, 0.8214, 0.9326], ["Si", 0.0128, 0.3829, 0.6599], ["O", 0.5957, 0.9788, 0.7956], ["Si", 0.2235, 0.9744, 0.6764], ["O", 0.0954, 0.0275, 0.4566], ["Ti", 0.5195, 0.1508, 0.5088], ["O", 0.5295, 0.3845, 0.6745], ["O", 0.7457, 0.5467, 0.5042], ["Si", 0.4079, 0.3671, 0.6989], ["Ti", 0.6059, 0.7895, 0.6406], ["O", 0.6018, 0.1199, 0.4533], ["O", 0.414, 0.6098, 0.7893], ["Ti", 0.4148, 0.9692, 0.6004], ["O", 0.4262, 0.8327, 0.5589], ["O", 0.3938, 0.4458, 0.4569], ["O", 0.348, 0.8744, 0.8858], ["O", 0.1038, 0.9347, 0.8377], ["Si", 0.3664, 0.8375, 0.9328], ["O", 0.2826, 0.9922, 0.6328], ["O", 0.2894, 0.7126, 0.9372], ["O", 0.4978, 0.7954, 0.9429], ["O", 0.1787, 0.1715, 0.9757], ["Si", 0.1422, 0.9341, 0.4882], ["Ti", 0.2767, 0.29, 0.9528], ["Ti", 0.3873, 0.4432, 0.7989], ["O", 0.7418, 0.7724, 0.9598], ["O", 0.915, 0.5154, 0.7638], ["O", 0.8183, 0.4641, 0.9517], ["Si", 0.3651, 0.7276, 0.7657], ["Ti", 0.9187, 0.4717, 0.8154], ["O", 0.1517, 0.1573, 0.8372], ["O", 0.4652, 0.8769, 0.4666], ["O", 0.788, 0.3583, 0.8394], ["O", 0.677, 0.5739, 0.8955], ["O", 0.7011, 0.3616, 0.6031], ["O", 0.8962, 0.5292, 0.8794], ["Ti", 0.1035, 0.696, 0.4996], ["O", 0.4294, 0.6014, 0.5464], ["Si", 0.1809, 0.7074, 0.6995], ["Si", 0.7036, 0.695, 0.7245], ["O", 0.2186, 0.8176, 0.4701], ["O", 0.4246, 0.2517, 0.9556], ["O", 0.2994, 0.5229, 0.6006], ["O", 0.7575, 0.7558, 0.4703], ["O", 0.4654, 0.8548, 0.6371], ["O", 0.0386, 0.3413, 0.807], ["O", 0.5893, 0.7515, 0.8165], ["O", 0.9029, 0.4469, 0.5486], ["Ti", 0.9764, 0.427, 0.9185], ["O", 0.867, 0.2019, 0.5534], ["O", 0.9062, 0.8744, 0.4364], ["O", 0.0655, 0.6653, 0.7247], ["O", 0.688, 0.1678, 0.666], ["Si", 0.6835, 0.4899, 0.9348], ["Ti", 0.6893, 0.2717, 0.8653], ["O", 0.592, 0.1921, 0.8287], ["Si", 0.043, 0.1547, 0.7066], ["Ti", 0.6669, 0.3294, 0.6542], ["Si", 0.5786, 0.118, 0.7877], ["O", 0.1216, 0.6183, 0.9897], ["O", 0.4607, 0.2962, 0.5119], ["O", 0.2965, 0.683, 0.7265], ["Si", 0.7944, 0.1504, 0.5141], ["O", 0.8459, 0.0258, 0.4995], ["Si", 0.8782, 0.0958, 0.917], ["O", 0.9643, 0.4926, 0.6858], ["O", 0.4082, 0.4036, 0.7463], ["O", 0.5917, 0.7008, 0.5959], ["O", 0.6483, 0.5929, 0.7546], ["O", 0.2313, 0.9773, 0.522], ["Si", 0.8847, 0.5173, 0.5067], ["Ti", 0.8493, 0.3336, 0.5811], ["O", 0.4739, 0.8135, 0.7535], ["O", 0.0276, 0.332, 0.8805], ["O", 0.281, 0.4306, 0.5277], ["O", 0.9703, 0.7849, 0.9519], ["O", 0.1162, 0.5407, 0.9021], ["O", 0.9055, 0.1187, 0.7062], ["Ti", 0.2758, 0.1343, 0.7957], ["O", 0.9491, 0.1106, 0.8135], ["Si", 0.6105, 0.0482, 0.6573], ["Si", 0.5103, 0.7139, 0.5562], ["O", 0.4462, 0.0446, 0.5488], ["O", 0.6619, 0.1377, 0.5325], ["Ti", 0.6066, 0.5947, 0.8056], ["O", 0.8375, 0.6681, 0.7124], ["Si", 0.9882, 0.2221, 0.7857], ["O", 0.4433, 0.1297, 0.7652], ["O", 0.314, 0.9401, 0.9601], ["O", 0.06, 0.3739, 0.9594], ["Ti", 0.8603, 0.863, 0.5042], ["Ti", 0.2487, 0.8604, 0.8434], ["Si", 0.9479, 0.5838, 0.7221], ["O", 0.9595, 0.6416, 0.511], ["O", 0.2004, 0.6425, 0.5384], ["O", 0.5943, 0.7233, 0.5187], ["O", 0.8301, 0.7575, 0.8877], ["O", 0.8101, 0.8303, 0.5486], ["O", 0.3819, 0.2252, 0.6973], ["O", 0.2428, 0.4809, 0.8392], ["O", 0.0635, 0.2871, 0.6913], ["O", 0.9398, 0.4582, 0.4674], ["O", 0.0391, 0.8524, 0.5092], ["Si", 0.6679, 0.6537, 0.4856], ["Ti", 0.3854, 0.9344, 0.5091], ["O", 0.1928, 0.6325, 0.659], ["O", 0.7951, 0.2477, 0.4788], ["Ti", 0.7845, 0.2168, 0.7216], ["O", 0.0915, 0.1636, 0.7548], ["O", 0.6635, 0.1658, 0.753], ["O", 0.8322, 0.9656, 0.9305], ["O", 0.1169, 0.6274, 0.4473], ["O", 0.6262, 0.5698, 0.9713], ["O", 0.3255, 0.0203, 0.8217], ["O", 0.764, 0.3572, 0.6959], ["Si", 0.346, 0.3603, 0.4914], ["O", 0.6287, 0.3574, 0.9242], ["O", 0.3073, 0.439, 0.676], ["O", 0.2534, 0.2979, 0.8984], ["O", 0.7757, 0.1626, 0.8901], ["O", 0.3078, 0.0151, 0.7148], ["Si", 0.7945, 0.6267, 0.8731], ["O", 0.5195, 0.076, 0.6214], ["O", 0.7677, 0.6005, 0.8255], ["O", 0.6239, 0.6973, 0.6849], ["O", 0.6864, 0.9309, 0.6491], ["O", 0.1977, 0.7128, 0.8593], ["O", 0.3116, 0.2887, 0.8126], ["O", 0.9921, 0.0669, 0.8892], ["O", 0.5294, 0.4492, 0.8215], ["O", 0.4047, 0.0744, 0.4772], ["Si", 0.3001, 0.5483, 0.5532], ["Si", 0.4209, 0.1013, 0.7166], ["Ti", 0.1758, 0.32, 0.8534], ["O", 0.5332, 0.0355, 0.6987], ["O", 0.9198, 0.3224, 0.6303], ["Ti", 0.2098, 0.5848, 0.9472], ["O", 0.1182, 0.4278, 0.6319], ["O", 0.1764, 0.8443, 0.6868], ["O", 0.924, 0.1839, 0.9506], ["O", 0.2514, 0.2716, 0.472], ["Si", 0.1498, 0.5837, 0.8553], ["O", 0.7006, 0.8182, 0.7497], ["Si", 0.0444, 0.0598, 0.8456], ["O", 0.2812, 0.8044, 0.7937], ["O", 0.1132, 0.0625, 0.6802], ["O", 0.2882, 0.454, 0.9674]]}, "definitions": "The barrier for holes is the channel's valence edge less the insulator's, and that for electrons is the insulator's conduction edge less the channel's. By our own rule, the glass's valence edge passes over one filled level for every 20 anions, which in oxides usually puts it 0.2 to 0.7 eV under the highest, and with nitrogen can put it further. Its conduction edge passes over up to as many empty levels that are spread over fewer than ten atoms.", "notes_on_the_results": {"why_null": "Most of this design's stacks have no gap, so charge can cross their interfaces and pin the line-up. The mean barriers are left null, as are those of each stack with no gap."}, "run_times": ["r²SCAN and HSE06 on the channel's crystal in our DFT code (8 atoms): 41 s on 16 vCPUs (AMD EPYC).", "melt, quench and vibrations of the glass with PET-MAD, 6 runs (111 atoms): 844 to 1,694 s each on 4 vCPUs (AMD EPYC, Intel Xeon).", "r²SCAN relaxation of the glass in our DFT code, 6 runs (111 atoms): 128 to 650 s each on 16 vCPUs (AMD EPYC).", "levels of the glass in our DFT code, once with HSE06 and twice with dielectric-dependent PBE0, 6 runs (111 atoms): 292 to 588 s each on 16 vCPUs (AMD EPYC, Intel Xeon).", "melt and quench of the insulator on the channel with PET-MAD, 10 runs (241 atoms): 1,156 to 1,489 s each on 16 vCPUs (AMD EPYC).", "r²SCAN relaxation of the stack in our DFT code, 10 runs (241 atoms): 225 to 850 s each on 16 vCPUs (Intel Xeon)."]}